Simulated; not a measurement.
{"formula": "TiMnNiAl", "space_group": "F-43m", "property": "relaxed structure and formation energy", "method": {"name": "r²SCAN", "program": "dft", "known_error": "On alloys and other crystals with few anions or none in our tests, it missed measured formation enthalpies by 0.05 eV per atom and volumes by 1.5% on average. Its competing phases and elements may have used one too. Put on one zero, their energies agreed within 0.13 meV per atom in nine of ten, but about one magnetic run in fifty ended in another state."}, "notes": ["A learned potential took the relaxation's first steps, and DFT finished it. No distortion of lower symmetry was looked for, except any that an order of spins or orbitals brings, so the crystal may be unstable against one.", "The hull is built from a list of measured and predicted phases of these elements, in the same method. Most of those were relaxed by a learned potential and then loosely by DFT, which in a few left the potential's cell as it was.", "In our tests the cohesive energies of 22 transition metals missed by 0.4 eV per atom on average, and a compound carries its elements' errors in proportion.", "Our list of phases has no other structure of this formula, so none was compared."], "caution": "Some of these results are doubtful; see the notes after them.", "structure": {"cell": {"a": 5.836}, "sites": [["Ti", "4a", 0, 0, 0], ["Mn", "4c", 0.25, 0.25, 0.25], ["Ni", "4d", 0.75, 0.75, 0.75], ["Al", "4b", 0.5, 0.5, 0.5]], "relaxed_in": "r²SCAN", "before_relaxation": {"source": "a calculated one from the Open Quantum Materials Database", "space_group": "F-43m", "cell": {"a": 5.859}, "sites": [["Ti", "4a", 0, 0, 0], ["Mn", "4c", 0.25, 0.25, 0.25], ["Ni", "4d", 0.75, 0.75, 0.75], ["Al", "4b", 0.5, 0.5, 0.5]]}}, "values": {"formation_energy_eV_per_atom": -0.389, "energy_above_hull_meV_per_atom": 78, "cohesive_energy_eV_per_atom": 4.43, "band_gap_eV": 0.0, "states_at_fermi_level_per_eV_per_atom": 0.04, "unenhanced_sommerfeld_coefficient_mJ_per_K2_per_mol_of_atoms": 0.09, "density_g_per_cm3": 6.3, "volume_Å3_per_atom": 12.43, "magnetic_order": "none", "dimensions_of_bonding": 3, "is_polar": false, "nearest_neighbours_Å": {"Mn–Al": 2.53, "Ni–Al": 2.53, "Ti–Mn": 2.53}, "neighbours": {"Ti": "4 Mn at 2.53 Å, 4 Ni at 2.53 Å and 6 Al at 2.92 Å", "Mn": "4 Ti at 2.53 Å, 4 Al at 2.53 Å and 6 Ni at 2.92 Å", "Ni": "4 Al at 2.53 Å, 4 Ti at 2.53 Å and 6 Mn at 2.92 Å", "Al": "4 Mn at 2.53 Å, 4 Ni at 2.53 Å and 6 Ti at 2.92 Å"}, "lowest_mixture_of_other_formulas": [{"formula": "Mn2TiAl", "space_group": "Fm-3m", "share_of_atoms": 0.5, "formation_energy_eV_per_atom": -0.299, "structure_is_from": "the Materials Project"}, {"formula": "Ni2TiAl", "space_group": "Fm-3m", "share_of_atoms": 0.5, "formation_energy_eV_per_atom": -0.636, "structure_is_from": "the Materials Project"}], "energy_above_that_mixture_meV_per_atom": 78}, "notes_on_the_results": {"notes": ["The states at the Fermi level are averaged over about 0.1 eV. Its bands overlap so little that this average may be what gives it most of them, so they and the Sommerfeld coefficient are only rough.", "The formation energy is relative to ω-Ti (lower in r²SCAN than its usual form), antiferromagnetic δ-Mn (lower in r²SCAN than its usual form), ferromagnetic fcc Ni and fcc Al.", "No lower state came from starting with parallel or opposed spins.", "It has no gap, as the valence and conduction bands overlap, by at least 0.03 eV.", "Its bands, in r²SCAN, touch or overlap only slightly, and that functional can close a real gap."]}, "run_times": {"relaxation_and_ground_state": ["The learned potential PET-OMat, first guess at the structure, which DFT may not use (4 atoms): 9 s on 4 vCPUs (AMD EPYC).", "r²SCAN single point, 9 runs: from 6 s (4 atoms, 6×6×6 k-mesh, spin-polarised) to 27 s (8 atoms, 512 k-points, spin-polarised, light settings) on 4 vCPUs (AMD EPYC), summing to 2.1 min.", "r²SCAN single point (16 atoms, 256 k-points, spin-polarised, light settings): 17 s on 16 vCPUs (AMD EPYC).", "r²SCAN relaxation, 2 runs (4 atoms): 7 s (9×9×9 k-mesh, 5 steps) and 15 s (16×16×16 k-mesh, 4 steps) on 4 vCPUs (AMD EPYC).", "r²SCAN relaxation, 2 runs (8 atoms, 392 k-points, spin-polarised): 14 s (2 steps) and 15 s (5 steps) on 16 vCPUs (AMD EPYC).", "r²SCAN single point, 2 runs (4 atoms, spin-polarised, light settings): 12 s (9×9×9 k-mesh) and 13 s (1,024 k-points) on 4 vCPUs (AMD EPYC).", "r²SCAN single point with band energies, 3 runs (4 atoms, 1,024 k-points): from 6 s (bands at 11 k-points) to 15 s (bands at 467 k-points) on 4 vCPUs (AMD EPYC), summing to 30 s.", "Together these used 27 vCPU-minutes."]}}